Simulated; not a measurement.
{"layers_of": "CO", "formula": "CO", "series": "Only the coverage changes.", "face": "tetragonal MoSi₂(112)", "about": "Part of a network of reactions for the thermal atomic layer deposition of MoSi2 on itself. The slab was cut from the crystal at rev-vdW-DF2's lattice (a = 3.215, c = 7.867 Å), and is 8.3 Å thick, with its lowest 57% of atoms held and Si outermost. In rev-vdW-DF2 it had the lowest surface energy of 19 endings of 9 low-index faces that aren't polar, each in its smallest cell, at chemical potentials midway between those of the film's equilibria with its two neighbouring solids. In rev-vdW-DF2's tests of this slab with Cl, CO and an adatom, a finer k-mesh than the energies' moved an energy of adsorption by up to 0.02 eV (1.8%), a wider cell (where the site was the same) by 0.03 eV (2.3%), and more held layers by 0.09 eV (7.4%), where the percentages are of those energies' mean size. Its outer atoms shift off their symmetric places, in patterns that lie within 0.02 eV a cell of one another. The film is taken to be this form of the crystal, though it may grow in another, or be amorphous.", "method": "Plane-wave PAW DFT in our DFT code. rev-vdW-DF2 made the structures and vibrations, from starts that learned potentials proposed, and r²SCAN+rVV10, optB88-vdW and RPBE are single points on those structures. optB88-vdW is close kin to rev-vdW-DF2, so their agreement shows little. RPBE has no dispersion, so it binds large fragments too weakly, to the slab and to each other. A star marks what is adsorbed. Energies are electronic, with no zero-point energy unless they say so. PET-MAD ran with D3 dispersion. The slab is Mo24Si60, with its lowest 48 atoms held, in a cell of 1.24 nm² by 25 Å, with a dipole correction. Its k-mesh is 2×2 shifted for structures and 3×3 for energies, which are extrapolated from a Gaussian smearing of 0.2 eV. Each energy had a search for lower electronic states. rev-vdW-DF2's also tested for a magnet, and the other methods have spin only where it found one. Each layer is the lowest that was found with every copy whole and touching the slab, and with no atom of the slab over about 1.8 Å from its site. It has to repeat with the cell, so an order that doesn't fit is missed. Copies may not come within bonding distance, of about 1.25 single bonds, except by metal, Si or B atoms, or as bare P. Nothing here tests a layer against breaking up, or against a compound of the film.", "known_errors": ["Against 9 binding energies of H, O and small molecules on Ru, Rh and Ir, derived from measurements, the mean absolute error was 0.33 eV (29% of the mean size) in rev-vdW-DF2, 0.49 (43%) in r²SCAN+rVV10, 0.33 (29%) in optB88-vdW and 0.29 (25%) in RPBE. In rev-vdW-DF2, all of them were too strong. RPBE's error is mostly that of NH₃ and two alkanes, which it binds too weakly or not at all. In rev-vdW-DF2, 7 differences between them of over 0.2 eV (0.61 on average) were 25% off, and 100% had the right sign. So rev-vdW-DF2 missed our pass mark (0.2 eV and 25%, with differences under 50% off and 85% right in sign). Trends between faces are barely tested. No measured case had a halogen, a precursor or a large ligand, or was on Mo or a compound.", "Against the 7 densest layers seen in vacuum on Ru and Rh, the mean absolute error was 0.10 of a layer (17% of the mean size) in rev-vdW-DF2, 0.14 (23%) in r²SCAN+rVV10, 0.10 (17%) in optB88-vdW and 0.08 (14%) in RPBE. Ours end where one more molecule binds by under 30 kT, partly at assumed temperatures, and Cl's and Br's were 56% and 31% too dense in rev-vdW-DF2, though slow sticking may limit the measured ones. Against 2 measured falls of binding with coverage on Ru, the mean absolute error was 0.18 eV (41% of the mean size) in rev-vdW-DF2, 0.15 (34%) in r²SCAN+rVV10, 0.18 (40%) in optB88-vdW and 0.07 (16%) in RPBE. So rev-vdW-DF2 met our pass mark (20% in the layers, and 0.2 eV and 50% in the falls). No measured case was of a large ligand, or on Mo or a compound.", "For 42 random fragments and faces, a search twice as long from another seed differed by 0.010 eV a copy on average over 216 counts (4% of their mean change with coverage), and 0.24 at worst, where no atom of the slab had moved by over 0.8 Å. Where one had, it was 0.037 eV a copy on average over 69 counts (11% of their mean change with coverage), and 0.23 at worst.", "In 54 random cases with no spin in the narrower cells, VASP's r²SCAN+rVV10 gave the changes in a copy's mean energy with coverage within 0.011 eV of this program's on average (2.4% of their mean size), and 0.05 eV at worst."], "search": "At each count the learned potential PET-MAD began 80 to 128 relaxations, of ordered and random arrangements and of changes to the lowest. Another learned potential also ranked the lowest, with short anneals. DFT relaxed up to 7 of each count, and a lower one may exist.", "reaction": "CO(g) → CO*", "how_to_read": "A further copy's energy is the mean for those added since the row before. Structures have z from the clean slab's highest atom. Only the last listed copy vibrates, with everything else still, and it needn't be a typical one.", "clean_face_in_rev-vdW-DF2": {"sides_Å": [[12.86, 0.0], [-3.22, 9.64]], "repeats_of_its_smallest_cell": 6, "work_function_eV": 4.58, "highest_atoms_Å": "Si 4.80 4.79 -1.60; Si 8.02 1.57 -1.60; Si 11.23 4.79 -1.60; Si 1.59 1.57 -1.60; Si 1.59 8.00 -1.60; Si 8.01 8.00 -1.60; Mo 7.24 4.02 -1.16; Mo 10.45 0.81 -1.16; Mo 0.81 4.02 -1.16; Mo 4.02 0.81 -1.16; Mo 4.02 7.24 -1.16; Mo -2.41 7.24 -1.16; Si 6.43 6.37 -0.47; Si 9.65 3.15 -0.47; Si 0.00 6.37 -0.47; Si 3.22 3.15 -0.47; Si 3.21 9.58 -0.47; Si 9.64 9.58 -0.47; Si 5.81 2.31 0.00; Si 5.81 8.74 0.00; Si -0.62 2.31 0.00; Si -0.62 8.74 0.00; Si 2.60 5.52 0.00; Si 9.03 5.52 0.00"}, "layers": [{"copies": 1, "per_nm²": 0.8, "each_further_copy_eV": {"rev-vdW-DF2": -0.78, "r²SCAN+rVV10": -0.74, "optB88-vdW": -0.75, "RPBE": -0.33, "range": "0.45 eV, 69% of their mean size (0.04 eV without RPBE)", "signs": "agree"}, "in_rev-vdW-DF2": {"copies_by_their_bonds": {"C to 1 Mo": 1}, "bonds_to_the_slab_Å": {"C–Mo": "2.02"}, "mean_bader_charge_e": -0.42, "work_function_eV": 4.77, "largest_move_of_a_slab_atom_Å": 0.75, "the_last_copy's_wavenumbers_cm-1": "60 99 388 413 437 1900", "structure_Å": "C 4.29 0.57 0.99; O 4.43 0.46 2.14"}}, {"copies": 4, "per_nm²": 3.2, "mean_of_all_copies_eV": {"rev-vdW-DF2": -0.64, "optB88-vdW": -0.64, "RPBE": -0.14}, "in_rev-vdW-DF2": {"copies_by_their_bonds": {"C to 1 Mo": 2, "C to 1 Si": 1, "C to 1 Mo and 3 Si; O to 1 Si": 1}, "bonds_to_the_slab_Å": {"C–Mo": "2.01 to 2.50", "C–Si": "1.86 to 2.20", "O–Si": "1.74"}, "to_the_nearest_other_copy_Å": "2.89 to 5.22", "mean_bader_charge_e": -0.89, "work_function_eV": 4.84, "largest_move_of_a_slab_atom_Å": 1.16, "the_last_copy_is_bonded": "C to 1 Mo and 3 Si; O to 1 Si", "the_last_copy's_wavenumbers_cm-1": "212 352 359 518 617 972", "structure_Å": "C 10.35 1.02 1.04; O 10.35 1.16 2.20; C 3.34 0.71 0.89; O 2.96 0.70 1.99; C 8.69 6.51 1.78; O 8.63 7.05 2.80; C 10.62 5.11 0.16; O 11.55 5.22 1.20"}}, {"copies": 6, "per_nm²": 4.8, "mean_of_all_copies_eV": {"rev-vdW-DF2": -0.68, "optB88-vdW": -0.68, "RPBE": -0.15}, "in_rev-vdW-DF2": {"copies_by_their_bonds": {"C to 1 Mo": 4, "C to 1 Si": 1, "C to 1 Mo and 3 Si; O to 1 Si": 1}, "bonds_to_the_slab_Å": {"C–Mo": "2.01 to 2.51", "C–Si": "1.87 to 2.08", "O–Si": "1.71"}, "to_the_nearest_other_copy_Å": "2.94 to 3.80", "mean_bader_charge_e": -0.75, "work_function_eV": 5.23, "largest_move_of_a_slab_atom_Å": 1.25, "the_last_copy_is_bonded": "C to 1 Mo", "the_last_copy's_wavenumbers_cm-1": "105 148 385 393 449 1860", "structure_Å": "C -0.18 1.94 1.93; O -0.03 1.96 3.06; C 3.17 0.62 0.80; O 2.74 0.61 1.88; C 10.59 5.14 0.22; O 11.60 5.15 1.24; C 9.89 0.98 0.97; O 9.58 0.96 2.09; C 3.84 7.57 0.99; O 3.82 7.79 2.13; C 7.70 3.56 0.89; O 7.96 3.42 2.02"}}, {"copies": 8, "per_nm²": 6.5, "mean_of_all_copies_eV": {"rev-vdW-DF2": -0.72, "r²SCAN+rVV10": -0.74, "RPBE": -0.24}, "in_rev-vdW-DF2": {"copies_by_their_bonds": {"C to 1 Mo": 4, "C to 1 Si": 2, "C to 2 Si": 1, "C to 1 Mo and 3 Si; O to 1 Si": 1}, "bonds_to_the_slab_Å": {"C–Mo": "2.00 to 2.61", "C–Si": "1.85 to 2.10", "O–Si": "1.72"}, "to_the_nearest_other_copy_Å": "2.97 to 3.26", "mean_bader_charge_e": -0.73, "work_function_eV": 5.27, "largest_move_of_a_slab_atom_Å": 1.17, "the_last_copy_is_bonded": "C to 1 Mo", "the_last_copy's_wavenumbers_cm-1": "113 146 396 405 463 1857", "structure_Å": "C 3.16 0.72 0.80; O 2.71 0.76 1.87; C 2.77 4.90 1.96; O 2.84 4.58 3.06; C 9.84 0.69 0.92; O 9.50 0.58 2.03; C 3.77 7.77 0.98; O 3.69 8.00 2.12; C 7.52 6.36 1.72; O 7.64 6.92 2.75; C -0.31 1.95 1.93; O -0.22 1.93 3.08; C 10.53 5.04 0.25; O 11.48 5.18 1.28; C 7.78 3.41 0.88; O 8.05 3.17 1.99"}}, {"per_nm²": 8.1, "mean_of_all_copies_eV": {"r²SCAN+rVV10": -0.74, "RPBE": -0.23}, "in_rev-vdW-DF2": {"copies_by_their_bonds": {"C to 1 Si": 3, "C to 1 Mo": 3, "C to 2 Si": 2, "C to 2 Si; O to 1 Si": 1, "C to 1 Mo and 1 Si": 1}, "bonds_to_the_slab_Å": {"C–Mo": "2.00 to 2.01", "C–Si": "1.82 to 2.37", "O–Si": "1.73"}, "to_the_nearest_other_copy_Å": "2.71 to 3.17", "mean_bader_charge_e": -0.72, "work_function_eV": 5.34, "largest_move_of_a_slab_atom_Å": 1.53, "the_last_copy_is_bonded": "C to 1 Si", "the_last_copy's_wavenumbers_cm-1": "49 58 322 352 379 1988", "structure_Å": "C 6.19 1.88 1.93; O 6.37 1.68 3.04; C 6.38 7.10 1.71; O 6.78 7.17 2.83; C 10.24 7.17 0.90; O 10.15 7.24 2.06; C 9.43 1.03 0.77; O 8.97 1.11 1.85; C 4.22 3.51 1.02; O 4.57 4.69 1.62; C -2.13 3.71 1.14; O -2.52 4.21 2.15; C 3.77 0.15 0.85; O 3.71 -0.22 1.95; C 3.72 7.94 0.92; O 3.57 8.17 2.06; C 1.78 5.81 1.90; O 1.53 5.71 3.01; C -3.94 10.11 2.45; O -3.94 9.97 3.59"}}, {"per_nm²": 9.7, "mean_of_all_copies_eV": {"r²SCAN+rVV10": -0.7, "optB88-vdW": -0.64, "RPBE": -0.16}, "in_rev-vdW-DF2": {"copies_by_their_bonds": {"C to 2 Si": 5, "C to 1 Mo": 3, "C to 1 Mo and 1 Si": 2, "C to 2 Si; O to 1 Si": 1, "C to 1 Si": 1}, "bonds_to_the_slab_Å": {"C–Mo": "2.00 to 2.02", "C–Si": "1.84 to 2.40", "O–Si": "1.71"}, "to_the_nearest_other_copy_Å": "2.73 to 2.99", "mean_bader_charge_e": -0.74, "work_function_eV": 6.0, "largest_move_of_a_slab_atom_Å": 1.61, "the_last_copy_is_bonded": "C to 2 Si", "the_last_copy's_wavenumbers_cm-1": "67 135 303 406 430 1760", "structure_Å": "C 3.87 0.76 1.00; O 3.84 0.73 2.17; C -1.64 3.47 1.33; O -1.82 3.99 2.35; C 9.97 6.68 0.83; O 9.77 6.43 1.95; C 9.95 0.94 0.94; O 9.75 1.02 2.08; C 4.26 3.59 1.00; O 4.64 4.74 1.64; C 2.01 5.41 1.90; O 1.78 5.16 2.99; C 6.29 7.27 1.78; O 6.70 7.37 2.89; C 3.56 7.76 0.93; O 3.32 7.93 2.06; C 7.73 3.91 0.95; O 7.94 3.90 2.10; C -0.35 7.77 1.18; O -0.18 7.50 2.33; C 6.60 1.25 1.17; O 7.01 1.00 2.25; C -0.02 0.85 1.69; O 0.34 0.93 2.82"}}, {"copies": 14, "per_nm²": 11.3, "mean_of_all_copies_eV": {"rev-vdW-DF2": -0.58, "r²SCAN+rVV10": -0.62, "optB88-vdW": -0.55, "RPBE": -0.01}, "in_rev-vdW-DF2": {"copies_by_their_bonds": {"C to 2 Si": 4, "C to 1 Mo and 1 Si": 3, "C to 1 Mo": 3, "C to 1 Si": 2, "C to 3 Si; O to 1 Si": 1, "C to 4 Si; O to 1 Si": 1}, "bonds_to_the_slab_Å": {"C–Mo": "2.00 to 2.02", "C–Si": "1.87 to 2.39", "O–Si": "1.70 to 1.74"}, "to_the_nearest_other_copy_Å": "2.39 to 2.80", "mean_bader_charge_e": -0.87, "work_function_eV": 5.84, "largest_move_of_a_slab_atom_Å": 1.49, "the_last_copy_is_bonded": "C to 4 Si; O to 1 Si", "the_last_copy's_wavenumbers_cm-1": "308 349 484 628 776 931", "structure_Å": "C 4.03 0.52 0.94; O 4.07 0.44 2.11; C 8.76 10.50 2.29; O 8.71 10.73 3.42; C 0.44 4.16 1.02; O 0.31 4.31 2.17; C 2.60 5.54 2.15; O 2.62 5.59 3.28; C 4.04 3.80 0.82; O 4.78 4.66 1.71; C 10.48 3.42 1.29; O 10.45 4.07 2.29; C 0.22 7.54 0.97; O 0.78 7.34 2.01; C 6.37 1.47 1.19; O 6.65 1.28 2.31; C 9.47 0.66 0.73; O 9.11 0.54 1.83; C 10.37 7.06 0.95; O 10.40 7.04 2.12; C 3.78 7.83 0.93; O 3.76 8.08 2.07; C 7.19 6.53 1.70; O 7.26 7.12 2.73; C 7.59 3.85 1.00; O 7.74 3.78 2.15; C 1.17 0.68 0.49; O 1.67 1.62 1.44"}}, {"copies": 16, "per_nm²": 12.9, "mean_of_all_copies_eV": {"rev-vdW-DF2": -0.41, "r²SCAN+rVV10": -0.44, "optB88-vdW": -0.38, "RPBE": 0.2}, "in_rev-vdW-DF2": {"copies_by_their_bonds": {"C to 1 Mo and 1 Si": 5, "C to 2 Si": 4, "C to 1 Si": 4, "C to 3 Si; O to 1 Si": 1, "C to 1 Mo and 3 Si; O to 1 Si": 1, "C to 1 Mo and 4 Si; O to 1 Si": 1}, "bonds_to_the_slab_Å": {"C–Mo": "2.00 to 2.44", "C–Si": "1.86 to 2.41", "O–Si": "1.72 to 1.80"}, "to_the_nearest_other_copy_Å": "2.19 to 2.70", "mean_bader_charge_e": -0.94, "work_function_eV": 5.84, "largest_move_of_a_slab_atom_Å": 0.8, "the_last_copy_is_bonded": "C to 1 Mo and 4 Si; O to 1 Si", "the_last_copy's_wavenumbers_cm-1": "294 368 413 574 740 971", "structure_Å": "C 1.32 0.64 0.28; O 0.76 1.45 1.24; C 6.49 3.49 0.80; O 6.71 3.88 1.96; C 1.00 6.58 1.38; O 1.00 6.97 2.52; C 9.45 7.22 0.84; O 9.52 7.73 1.92; C -1.00 8.60 2.34; O -1.05 9.05 3.39; C 8.08 0.10 1.13; O 8.01 0.65 2.18; C 7.62 9.97 0.96; O 7.75 9.71 2.09; C 3.93 7.21 0.95; O 3.96 7.24 2.12; C 0.87 3.94 1.00; O 0.91 3.98 2.17; C 6.59 6.39 1.73; O 6.70 6.81 2.80; C 1.01 8.75 0.08; O 2.06 8.95 0.98; C 10.93 2.90 1.58; O 10.75 2.73 2.74; C 8.72 4.70 2.24; O 8.91 4.84 3.36; C 3.46 4.48 1.06; O 3.91 4.22 2.13; C 4.97 1.48 2.27; O 4.88 1.31 3.39; C -2.36 5.02 0.02; O -1.52 5.21 1.15"}}, {"copies": 18, "per_nm²": 14.5, "mean_of_all_copies_eV": {"rev-vdW-DF2": -0.38, "r²SCAN+rVV10": -0.42, "optB88-vdW": -0.36, "RPBE": 0.26}, "in_rev-vdW-DF2": {"copies_by_their_bonds": {"C to 1 Mo and 1 Si": 5, "C to 2 Si": 5, "C to 1 Si": 4, "C to 1 Mo and 3 Si; O to 1 Si": 3, "C to 1 Mo": 1}, "bonds_to_the_slab_Å": {"C–Mo": "1.98 to 2.67", "C–Si": "1.81 to 2.29", "O–Si": "1.70 to 1.74"}, "to_the_nearest_other_copy_Å": "2.18 to 2.76", "mean_bader_charge_e": -0.92, "work_function_eV": 5.71, "largest_move_of_a_slab_atom_Å": 1.55, "the_last_copy_is_bonded": "C to 1 Mo and 1 Si", "the_last_copy's_wavenumbers_cm-1": "156 268 388 440 472 1839", "structure_Å": "C 6.24 3.89 0.85; O 6.42 4.30 1.98; C 2.99 0.87 0.81; O 3.01 1.48 1.85; C 5.35 1.66 2.32; O 5.51 1.83 3.43; C 1.13 6.54 1.39; O 1.25 6.88 2.54; C 6.69 7.27 1.02; O 7.03 6.96 2.13; C 0.19 1.27 1.08; O 0.52 0.98 2.19; C 7.25 1.61 0.13; O 7.99 1.72 1.33; C 1.17 8.60 0.02; O 2.25 8.94 0.90; C 8.64 4.92 2.26; O 8.82 4.98 3.39; C 10.79 2.69 2.15; O 11.18 2.96 3.23; C 10.49 5.32 0.05; O 11.35 5.29 1.19; C -0.70 8.31 2.55; O -0.68 8.92 3.52; C 5.06 9.33 2.08; O 4.90 9.34 3.20; C 9.79 7.54 0.89; O 9.58 7.58 2.03; C 10.78 0.17 1.00; O 10.96 -0.10 2.13; C 3.40 4.40 1.07; O 3.72 4.16 2.19; C 0.86 3.84 1.00; O 0.92 3.82 2.17; C 4.07 6.94 0.95; O 4.13 6.88 2.12"}}], "denser_layers": "With 19 copies DFT's relaxations left no such layer: two copies came within bonding distance (1 start). So the last row is where the search ended, and a real layer may saturate before or after it.", "unevenness": "In rev-vdW-DF2 these counts lie above patches of a thinner and a denser layer: 4 (0.33 eV a cell), 6 (0.26 eV a cell), 16 (0.91 eV a cell). Either the copies gather into islands, or the denser layer rebuilds the face, or the cell or the search missed a lower arrangement.", "lower_structures": ["In rev-vdW-DF2, with 14 in the cell, a start in which one of the slab's atoms left its site ended 0.26 eV a cell lower, so that layer is at best metastable.", "In rev-vdW-DF2, with 16 in the cell, a start in which two copies came within bonding distance ended 1.47 eV a cell lower, so that layer is at best metastable.", "In rev-vdW-DF2, with 18 in the cell, a start in which a copy rose out of contact with the slab ended 1.02 eV a cell lower, so that layer is at best metastable."], "doubts": ["Some of these results are doubtful; see the notes after them."], "notes_on_the_results": {"doubts": ["With 4, 6, 8, 10, 12, 14, 18 in the cell, atoms of the slab move by up to 1.6 Å, which the listed structures don't show. So those energies include a lifting of atoms or a rebuilding of the face, which wasn't searched for itself. They can lie several eV a cell above the lowest, so no further copy's energy is listed between such a row and the next."]}, "run_times": ["a search for a fragment's layers with the learned potential PET-MAD (128 atoms): 5,764 s on 16 vCPUs (AMD EPYC).", "anneals by molecular dynamics, and relaxations with a learned potential, and not DFT, 10 runs (86 to 122 atoms): 83 to 194 s each on one shared H100.", "relaxations with a learned potential, and not DFT, 10 runs (86 to 122 atoms): 1 to 6 s each on one shared H100.", "rev-vdW-DF2 relaxation of a slab in our DFT code, 41 runs (84 to 122 atoms): 23 to 652 s each on 16 vCPUs (AMD EPYC, Intel Xeon).", "rev-vdW-DF2 single point on a slab in our DFT code, with a search for lower electronic states, 11 runs (84 to 120 atoms): 16 to 335 s each on 16 vCPUs (AMD EPYC).", "r²SCAN+rVV10 single point on a slab in our DFT code, with a search for lower electronic states, 10 runs (84 to 120 atoms): 92 to 192 s each on 16 vCPUs (AMD EPYC).", "optB88-vdW single point on a slab in our DFT code, with a search for lower electronic states, 10 runs (84 to 120 atoms): 29 to 63 s each on 16 vCPUs (AMD EPYC).", "RPBE single point on a slab in our DFT code, with a search for lower electronic states, 10 runs (84 to 120 atoms): 35 to 55 s each on 16 vCPUs (AMD EPYC).", "rev-vdW-DF2 force constants of an adsorbate by finite differences in our DFT code, 9 runs (86 to 120 atoms): 184 to 262 s each on 16 vCPUs (AMD EPYC)."]}